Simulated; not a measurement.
{"formula": "CuMg2InS4", "space_group": "I-42m", "property": "Raman spectrum", "method": {"name": "harmonic modes at Γ, from force constants, Born charges and Raman tensors by perturbation theory in r²SCAN, with Placzek's formula for a powder's areas at 532 nm and 300 K, off resonance", "program": "The DFT code, with our own scripts for the modes, their symmetries and their areas", "known_error": "In our tests on 40 insulators, half of 110 measured Raman lines were met within 1.4%, and nine in ten within 7%; the line of largest area was the one that is measured strongest in 8 of 10 crystals (whose spectra we took from memory), and no efficiency was set against a measured one."}, "notes": ["Strongest means of largest area. Widths aren't calculated, and a narrow line may stand taller.", "Only a few kinds of bond are examined in naming a mode's motion, so it may also stretch others.", "The remaining notes are on the crystal's structure and ground state.", "r²SCAN puts Cu's and Ag's filled d levels too high, so such a compound's gap is typically 0.6 to 1.1 eV too narrow, and can close."], "caution": "Some of these results are doubtful; see the notes after them.", "structure": {"cell": {"a": 5.609, "c": 11.159}, "sites": [["Cu", "2a", 0, 0, 0], ["Mg", "4d", 0, 0.5, 0.25], ["In", "2b", 0, 0, 0.5], ["S", "8i", 0.2385, 0.2385, 0.1223]], "relaxed_in": "r²SCAN", "starting_structure": "a calculated one, made by putting other elements into a structure from the Materials Project or the Crystallography Open Database and relaxing it with the learned potential PET-OMat"}, "values": {"lines_allowed_by_symmetry": 14, "strongest_line_cm-1": 275, "strongest_line_percent_of_area": 40, "strongest_line_efficiency_1e-9_per_cm_per_sr": 2900, "total_efficiency_1e-9_per_cm_per_sr": 7200, "lines": [{"frequency_cm-1": 81, "symmetry": "B2", "area_percent_of_strongest": "<1", "kinetic_energy_and_motion": "Cu 58%, In 33%"}, {"frequency_cm-1": 90, "symmetry": "E", "area_percent_of_strongest": 2, "kinetic_energy_and_motion": "Cu 54%, S 26%, Mg 20%"}, {"frequency_cm-1": 111, "symmetry": "E", "area_percent_of_strongest": 5, "kinetic_energy_and_motion": "In 47%, S 24%, Mg 17%"}, {"frequency_cm-1": 148, "symmetry": "B1", "area_percent_of_strongest": "<1", "kinetic_energy_and_motion": "Mg 57%, S 43%"}, {"frequency_cm-1": 186, "symmetry": "B2", "area_percent_of_strongest": 62, "kinetic_energy_and_motion": "S 43%, Cu 24%, In 22%; stretches Cu–S"}, {"frequency_cm-1": 209, "symmetry": "E", "area_percent_of_strongest": 6, "kinetic_energy_and_motion": "S 54%, Mg 29%, Cu 16%; stretches Cu–S"}, {"frequency_cm-1": 275, "symmetry": "A1", "area_percent_of_strongest": 100, "kinetic_energy_and_motion": "S 100%; stretches Cu–S"}, {"frequency_cm-1": 289, "symmetry": "E", "area_percent_of_strongest": 2, "kinetic_energy_and_motion": "S 70%, In 19%"}, {"frequency_cm-1": 311, "symmetry": "B2", "area_percent_of_strongest": 27, "kinetic_energy_and_motion": "S 83%"}, {"frequency_cm-1": 311, "symmetry": "A1", "area_percent_of_strongest": 42, "kinetic_energy_and_motion": "S 100%"}, {"frequency_cm-1": 337, "symmetry": "E", "area_percent_of_strongest": 2, "kinetic_energy_and_motion": "Mg 56%, S 43%; stretches Mg–S"}, {"frequency_cm-1": 339, "symmetry": "B2", "area_percent_of_strongest": "<1", "kinetic_energy_and_motion": "Mg 71%, S 29%; stretches Mg–S"}, {"frequency_cm-1": 347, "symmetry": "E", "area_percent_of_strongest": "<1", "kinetic_energy_and_motion": "Mg 53%, S 47%; stretches Mg–S"}, {"frequency_cm-1": 355, "symmetry": "B1", "area_percent_of_strongest": "<1", "kinetic_energy_and_motion": "S 57%, Mg 43%; stretches Mg–S"}], "optical_modes_by_where_symmetry_allows_them": {"Raman": "2A1 + 2B1", "Raman and infrared": "4B2 + 6E", "neither Raman nor infrared": "A2"}, "mean_electronic_permittivity": 5.42}, "ground_state": {"method": "r²SCAN", "program": "dft", "energy_above_hull_meV_per_atom": 28, "magnetic_order": "none"}, "notes_on_the_results": {"notes": ["In the vibration at 275 cm⁻¹, with the largest move of an atom taken as 0.1 Å, the first-order changes of length include +0.10 Å for Cu–S (2.33 Å long), −0.03 Å for Mg–S (2.44 Å long) and −0.04 Å for In–S (2.48 Å long).", "With a least direct gap of only 1.53 eV in r²SCAN, the Raman strengths are rough, and in our test a gap of 1.2 eV gave ZnO the wrong strongest line. They grow fast as a gap narrows, so any error in the gap shows in them, and a laser of 2.33 eV that is near the real gap, or above it, gives other strengths, by resonance.", "Polar modes are given at their transverse frequencies, with only the Raman area that is scattered within about 15 cm⁻¹ of those. Their longitudinal and oblique waves scatter at other frequencies, up to 402 cm⁻¹, and are left out of the lines, the total and the shares.", "A separate calculation of its harmonic spectrum, by frozen waves, found no imaginary mode at its own wavevectors."]}, "run_times": {"this_property": ["r²SCAN DFPT Γ-point phonons, permittivity and Born charges with their ground state (8 atoms, 5×5×5 k-mesh, further k-points of its own for the field's response): 29 s on 16 vCPUs (AMD EPYC).", "r²SCAN DFPT Raman tensors and χ⁽²⁾ with their ground state (8 atoms, 4×4×4 k-mesh, 7×7×7 k-mesh for the density and further k-points of its own for the field's response): 90 s on 16 vCPUs (AMD EPYC).", "Together these used 32 vCPU-minutes."]}}